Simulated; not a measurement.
{"formula": "BaCaGeO4", "space_group": "P2_1/m", "property": "band gap under pressure", "method": {"name": "r²SCAN, from cells of slightly less and more volume with the shape and atoms relaxed, at 0 K", "program": "dft", "known_error": "In our tests of r²SCAN on nine mostly stiff crystals without moments, the gap's dE/d ln V was on average 1.0 eV from the measured one and its dE/dP 7 meV per GPa, though a soft crystal's error per GPa can be many times that."}, "notes": ["The remaining notes are on the crystal's structure and ground state.", "The gap in r²SCAN is typically 20 to 30% too narrow, by our tests."], "structure": {"cell": {"a": 5.714, "b": 5.837, "c": 7.109, "beta": 108.07}, "sites": [["Ba", "2e", 0.2133, 0.25, 0.4312], ["Ca", "2e", 0.3042, 0.25, 0.9625], ["Ge", "2e", 0.7536, 0.25, 0.8271], ["O", "2e", 0.9375, 0.25, 0.6685], ["O", "2e", 0.9496, 0.25, 0.0695], ["O", "4f", 0.456, 0.5179, 0.2171]], "relaxed_in": "r²SCAN", "starting_structure": "a calculated one from the Alexandria database"}, "values": {"gap_slope_with_pressure_meV_per_GPa": 78.0, "gap_slope_with_log_volume_eV": -4.64, "least_direct_gap_slope_with_log_volume_eV": -4.64, "hydrostatic_bulk_modulus_GPa": 59.4}, "ground_state": {"method": "r²SCAN", "program": "dft", "energy_above_hull_meV_per_atom": 64, "band_gap_eV": 4.48, "magnetic_order": "none"}, "notes_on_the_results": {"notes": ["With 2% less and more volume (steps of 0.02 in ln V), and the shape and atoms relaxed, the pressure changes by +1.24 and −1.14 GPa, which is a bulk modulus of 59.4 GPa. Each 1% of volume changes a by 0.33%, b by 0.51% and c by 0.10%, and the angles too.", "The r²SCAN gap changes by +93 meV when squeezed and by −92 meV when stretched, so dE/d ln V is −4.64 eV and dE/dP is 78.0 meV per GPa.", "The gap stays direct, so the least direct gap has nearly the same slope."]}, "run_times": {"this_property": ["r²SCAN relaxation in a fixed cell, 7 runs (14 atoms, 200 k-points): from 11 s (1 step) to 23 s (5 steps) on 16 vCPUs (AMD EPYC), summing to 2.0 min.", "r²SCAN single point with band energies, 2 runs (14 atoms, 48 k-points, bands at 68 k-points): 8 s each on 16 vCPUs (AMD EPYC).", "r²SCAN single point with band energies (14 atoms, 40 k-points, bands at 46 k-points): 19 s on 4 vCPUs (AMD EPYC).", "Together these used 38 vCPU-minutes."]}}